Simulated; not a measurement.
{"formula": "PNF2", "space_group": "Cmc2_1", "property": "point defect", "of": {"defect": "interstitial N"}, "method": {"name": "r²SCAN+rVV10 supercell at one k-point, searched from several starting structures in PBEsol, corrected for its size, and set against HSE06's band edges", "program": "VASP 6.6.1, with our DFT code for the band edges and the permittivity, and pydefect 0.10.1 for the correction"}, "notes": ["Charges from +1 to −3 were calculated, in a supercell of 64 atoms whose images lie 9.8 Å apart. There, at one mean-value k-point, away from Γ, VASP relaxed 22 defect structures with PBEsol, and then, with r²SCAN+rVV10, the best at each charge that the defect held. A relaxation stops, often at its first step in the second functional, once it is predicted to gain under 4 meV more in the first or 8 meV in the second, and that gain is counted. One that runs out of steps may have up to 50 meV left. The size correction (after Kumagai and Oba) uses a static permittivity of 2.6 to 4.9 by axis.", "Each charge's spin was chosen at a k-point that splits degenerate levels, and in PBEsol unless another came close there, so a higher one may be the true one. Only its likeliest places were calculated, so a lower one may have been missed. Only the nearest neighbours are listed, so longer bonds may be left out.", "The remaining notes are on the crystal's structure and ground state.", "The gap of a halide in r²SCAN+rVV10 is typically 25 to 35% too narrow, by our tests."], "caution": "Some of these results are doubtful; see the notes after them.", "structure": {"cell": {"a": 8.373, "b": 5.143, "c": 4.907}, "sites": [["P", "4a", 0, 0.144, 0], ["N", "4a", 0, 0.0999, 0.3135], ["F", "8b", 0.1399, 0.3279, 0.9304]], "relaxed_in": "r²SCAN+rVV10", "starting_structure": "a calculated one from the Materials Project"}, "values": {"stable_charges": null, "transition_levels": null, "formation_energy_with_fermi_level_at_valence_band_top_eV": null, "formation_energy_with_fermi_level_in_mid_gap_eV": null}, "ground_state": {"method": "r²SCAN+rVV10", "program": "our DFT code", "energy_above_hull_meV_per_atom": 0, "magnetic_order": "none"}, "notes_on_the_results": {"notes": ["The band edges are HSE06's, by our DFT code, 7.7 eV apart. Aligned by the mean electrostatic potential, HSE06's valence-band top lies 0.71 eV below r²SCAN+rVV10's, and its conduction-band bottom 0.42 eV above r²SCAN+rVV10's, whose gap is 6.52 eV with the supercell's settings. Unless it is said below, a deep level stays put while those edges move, so its depth changes by that edge's shift.", "The defect's levels aren't settled, since at a charge of −3 the whole cell rearranged. Started from the same rearrangement, the perfect supercell gains nothing that matters in PBEsol, so the rearrangement is the defect's own, and reaches too far for this cell.", "The study goes on without counting those runs of the defect, so none of the numbers below is settled. As the Fermi level rises through the gap, the defect's charge goes from +1 to 0, then −1, then −2. (+1/0) isn't settled: it comes out 0.71 eV above the valence-band top and 6.95 eV below the conduction-band bottom, but would move towards the trapped hole's level by as much as that one is too deep. The crossing (+1/−1) doesn't depend on that, and lies 3.05 eV above the valence-band top. (0/−1) lies 5.38 eV above the valence-band top and 2.28 eV below the conduction-band bottom: its hole traps itself on a pair of N that were 1.73 Å apart. That comes from the closed shell's own orbital, counted from the band edge, which avoids the self-interaction that spreads such a carrier. This level moves with that edge, so HSE06's shift is no part of its depth. (−1/−2) lies 6.45 eV above the valence-band top and 1.21 eV below the conduction-band bottom.", "At a charge of −2, with one unpaired electron and 94% of the atoms' spin on two N, it has 2 P at 1.62 to 1.75 Å, and one F atom has moved 0.8 Å away from it. At a charge of −1, it has 2 P at 1.60 to 1.84 Å and 1 N at 1.73 Å. At a charge of +1, it has 1 N at 1.25 Å. At a charge of 0 the defect has the trapped hole. It is shared by two N, which close from 1.73 to 1.38 Å and hold 40% and 38% of its orbital. Two other bonds of 1.84 Å, each between one N and one P, lengthen by between 0.48 and 0.56 Å.", "Formation energy, not settled: 3.74 eV with the Fermi level in mid-gap (3.03 eV at the valence-band top and 0.25 eV at the conduction-band bottom), under the conditions of growth that favour the defect most, with a chemical potential, counted from the element at 0 K, of −1.03 eV for N, in equilibrium with N₂ gas at 1000 K and 1 bar. Under the conditions that favour it least, it costs 0.04 eV more.", "At a charge of 0 the defect can capture an electron from the conduction-band bottom, which frees 2.28 eV. Its luminescence isn't settled, since its levels aren't, so these numbers are only for information. The atoms then move, by 6.1 amu^½ Å in mass-weighted distance, and give 1.27 eV to phonons, so the emission peaks at 1.01 eV. Of that relaxation, 0.33 eV is the correction for the cell's size, mostly for the ions' polarisation beyond it. The motion and its forces are only those within the cell. By the forces that set off that motion, the phonons' mean energy is 119 meV, and so the Huang–Rhys factor is 11. That makes the band 0.91 eV wide at half its height in the cold, and 0.92 eV at 300 K. The two states' parabolas cross 0.20 eV up, which is the classical barrier to capture without light. Any error in HSE06's gap passes into these energies.", "At a charge of −1 and −3 at least one starting structure didn't settle, or rearranged the whole cell, and is left out.", "These further numbers aren't settled. Another state at a charge of −3 isn't counted, since the whole cell rearranged. If it is counted, then by r²SCAN+rVV10's own states, at +1, 0, −1, −2 and −3, without the trapped one, (−1/−3) lies 1.39 eV below the conduction-band bottom."], "on_the_method": {"known_error": "This sort of defect wasn't checked systematically, but donors' levels deeper than 0.1 eV were 0.4 eV from measured ones on average, and anion vacancies' 0.6 eV; formation energies were 0.5 eV off for Schottky and Frenkel pairs, nearly all in halides, and a like calculation of neutral oxygen vacancies was 0.8 eV off."}}, "run_times": {"this_property": ["Our DFT code, r²SCAN single point, 2 runs (8 atoms): 6 s (96 k-points) and 10 s (392 k-points) on 4 vCPUs (AMD EPYC).", "Our DFT code, r²SCAN single point with band energies, 2 runs (8 atoms, 96 k-points): 6 s (bands at 12 k-points) and 12 s (bands at 113 k-points) on 4 vCPUs (AMD EPYC).", "Our DFT code, HSE06 single point with band energies (8 atoms, 64 k-points, bands at 3 k-points): 26 s on 16 vCPUs (AMD EPYC).", "Our DFT code, r²SCAN single point with band energies (8 atoms, 180 k-points, bands at 4 k-points): 5 s on 4 vCPUs (AMD EPYC).", "Our DFT code, r²SCAN DFPT Γ-point phonons, permittivity and Born charges with their ground state (8 atoms, 96 k-points, further k-points of its own for the field's response): 13 s on 16 vCPUs (AMD EPYC).", "pydefect, finite-size charge corrections, 30 runs: 2 to 9 s each on 4 vCPUs (AMD EPYC), summing to 76 s.", "Its runs, timed or not, include those on the perfect crystal, and any on an element, but not those behind its hull of competing phases."]}}